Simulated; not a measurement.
{"property": "capture of carriers at a defect's level", "host": "β-Si₃N₄", "formula": "Si3N4", "space_group": "P6_3/m", "defect": "Zn on a site of Si", "symbol": "Zn_Si", "level": "(+1/0)", "series": ["Capture at the levels of Zn_Si in β-Si₃N₄", "Capture at the (+1/0) level of Zn_Si in β-Si₃N₄, alone and with a neighbouring defect", "Capture at the (+1/0) level of defects on a site of Si in β-Si₃N₄", "Capture at the (+1/0) level of Zn on a cation's site, in several hosts"], "method": "Every value is calculated by DFT, and not measured, in our plane-wave PAW DFT code. Each is under its method's name: the screened hybrid HSE06; DD-r²SCAN, which is r²SCAN with a share of 1/ε∞ = 0.248 of unscreened exact exchange; the middle-range hybrid HISS; or plain r²SCAN, whose gap is too narrow. The cell has 168 sites, on r²SCAN's lattice, with one mean-value k-point and smooth cutoffs centred on 480 eV (HSE06 and HISS) and 510 eV (DD-r²SCAN and r²SCAN). Each charge's start came from a search of many sites, shapes and spins in r²SCAN and HSE06. HSE06 relaxed those starts. To find two states that a downhill path joins, one charge's structure is then given the other charge and relaxed. Each method relaxed both states at those spins, and followed each along the line through the minima, with closed shells kept unpolarised. Lower electronic states were searched for at both minima's structures, and not at the other points. The points take a looser SCF tolerance than the default, which moved a test's energy by under 0.2 meV. Where the carrier leaves its orbital on the defect, the difference of the two curves is extended as a straight line. Levels have Kumagai and Oba's correction (Phys. Rev. B 89, 195205), and count from that method's own band edges. The ions beyond the cell are added, as a second vibration that a point charge displaces, to the relaxation energies, Huang–Rhys factors, light, barriers and cross-sections. Cross-sections follow Alkauskas, Yan and Van de Walle (Phys. Rev. B 90, 075202), on each method's anharmonic curves. All take HSE06's electron–phonon coupling with the bands within 26 meV of the edge, uncorrected for the cell's charge, and a point charge's Sommerfeld factor at HSE06's harmonic mean mass. That analysis is by our own code. There is no spin–orbit coupling, dispersion term, vibrational entropy or narrowing of the gap by vibrations.", "lab_check": {"result": "This kind missed most of the marks that were set before it was compared with measurements. Only its levels passed. The figures are HSE06's, mostly for Si, Ge and GaN, and no gate oxide or silicon nitride was checked.", "levels": "Passed in HSE06 and DD-r²SCAN, and missed in the other two. 55 of 57 were found, and missed by 0.13 eV on average (10% of the gap), and by up to 0.67. DD-r²SCAN's missed by 0.13, HISS's by 0.18 and r²SCAN's by 0.28. Differences within a host missed by 0.14 eV, which is 90% of their mean size, though those over 0.2 eV had the right sign in 93% of pairs. The only three in oxides (Ga₂O₃ and ZnO) were all about 0.4 eV too shallow (34 to 71% of their depth). HSE06's gaps of GaN and AlN are 8% too narrow, and the other hybrids' 5 to 16% too wide. Oxides' gaps may be further off.", "relaxation_energies": "Missed. 20 were too large by 0.17 eV on average (53% of the measured mean), as an offset and not a factor, and the other hybrids' were larger still. In GaN about 0.07 eV of that comes from how the measured ones are defined. Changes within a host were good to 28%, and those over 0.1 eV had the right sign in 96% of pairs. Ten phonon energies were 37% too low, largely as they leave out the ions beyond the cell.", "light": "Missed. All 16 energies were too low, by 0.45 eV on average (17%; DD-r²SCAN's missed by 12% and HISS's by 11%) and by up to 1.3 in ZnO, though changes over 0.2 eV within a host all had the right sign. Ten widths in GaN were within 11% on average, but their order was unreliable.", "cross_sections": "Missed badly. 30 of 44 got a value. The 16 that release under three times their relaxation energy were off by a median factor of 10, and by up to 10⁵. The other 14 were off by a median factor of about 6,000, and by up to 10¹⁰ or more, nearly all too low, as were all 7 at attractive centres.", "barriers": "Missed. The cross-sections' own had a value for only 11, which missed by 0.02 eV on average, or as much as their size. Of the 16 classical barriers on the curves, 8 were under 0.1 eV, and the rest were 0.12 to 2.3 eV. So a high barrier or a small cross-section here doesn't show that the real capture is slow."}, "known_error": "A random sample, of 69 levels of 25 defects, was repeated in HSE06 in a cell about twice as large, at one k-point. In gaps over 2 eV the levels moved by 0.3% of the gap on average, the relaxation energies by 1.5% of their mean and the barriers by 5% of theirs. In narrower gaps those were 1.3%, 7% and 27%, the last mostly in a few cases. Cross-sections typically moved under twofold, but at worst by over 10⁵ (in Ge). By the later, fuller set of those repeats, about one in nine distances between the minima, and one in seven Huang–Rhys factors, moved by 10% or more. Searching 26 crossings in all coordinates changed their barriers by about 20% of their mean, and lowered 5 by over 0.1 eV. In a small cell, VASP's HSE06 repeated 172 sums of the two relaxation energies to 0.3% of their mean in the wider gaps, and to 0.5% in the narrower. In one more it ended in another electronic state, and was 55% higher. A barrier that rests on an extended curve is rough. Searching 47 defects again, with three times the random moves, found a state that was over 0.1 eV lower at 5 of their 154 stable charges (3%), all in oxides.", "definitions": "Q is the mass-weighted distance along the straight line from the higher charge's minimum (x = 0) to the lower's (x = 1). A charge's relaxation energy is its energy at the other's structure above its own minimum. Its phonon energy is from the cell's curvature along Q about that minimum, and its Huang–Rhys factor counts the phonons in its relaxation. A barrier on the curves is the least classical energy at which the two states meet, with the carrier at its band's edge. Tunnelling or a crossing off the line can make a real activation energy far lower, and a repulsive centre's field adds to it. Marcus's is (released − λ)²/4λ, for the mean relaxation energy λ, where the two are within twofold. A capture is inverted if it releases more than the final charge's relaxation energy. Light's energies are vertical ones, between the level and that band's edge. They're given where they lie in the gap and both charges keep the carrier on the defect, and don't show that it glows. A width is at half height, for a Gaussian. It takes one vibration along the line for all those in the cell, and so is narrower than they would give wherever soft and stiff ones both take part. A cross-section is for direct capture by many phonons alone, into one final structure, and is the coefficient over √(3kT/m), with the density-of-states mass. It leaves out capture through excited or hydrogen-like states, other vibrations, Auger capture and light, so a real one can be far larger. The carrier is taken to be in its band, though many oxides trap holes by themselves. A host's atom between the sites, with an empty site beside it, has sometimes just swung aside by about 1 Å, with its bonds whole. A small v is a vacancy.", "notes_with_values_in_HSE06_unless_they_name_another_method": ["Some of these results are doubtful; see the notes after them."], "band_gap_eV": {"HSE06": 5.77, "DD-r²SCAN": 6.95, "HISS": 6.62, "r²SCAN": 4.99}, "level_above_valence_band_eV": {"HSE06": 0.04, "DD-r²SCAN": 0.25, "HISS": 0.32, "r²SCAN": -0.79}, "distance_between_the_minima_u½Å": {"HSE06": 3.98, "DD-r²SCAN": 3.95, "HISS": 4.03, "r²SCAN": 3.85}, "longest_move_of_an_atom_Å": {"HSE06": 0.73, "DD-r²SCAN": 0.72, "HISS": 0.74, "r²SCAN": 0.7}, "part_of_each_relaxation_energy_from_ions_beyond_the_cell_eV": 0.21, "states": [{"charge": 1, "net_spin_μB": 1, "structure_in_HSE06": "One Zn lies on a 4-fold site of Si, with 4 N at 1.87 to 2.07 Å. Of the host's other atoms, these have drawn together: N–N from 2.91 to 1.58 Å.", "relaxation_is_a_rough_one_from_an_extended_curve_in": "HSE06, DD-r²SCAN, HISS and r²SCAN", "relaxation_energy_eV": {"HSE06": 2.96, "DD-r²SCAN": 1.31, "HISS": 1.74}, "phonon_energy_meV": {"HSE06": 84, "DD-r²SCAN": 81, "HISS": 89, "r²SCAN": 71}, "Huang_Rhys_factor": {"HSE06": 34.0, "DD-r²SCAN": 15.0, "HISS": 19.0, "r²SCAN": 68.0}}, {"charge": 0, "net_spin_μB": 2, "structure_in_HSE06": "One Zn lies on a 4-fold site of Si, with 4 N at 1.89 to 1.99 Å.", "relaxation_energy_eV": {"HSE06": 3.98, "DD-r²SCAN": 4.26, "HISS": 4.53, "r²SCAN": 3.83}, "phonon_energy_meV": {"HSE06": 36, "DD-r²SCAN": 40, "HISS": 41, "r²SCAN": 37}, "Huang_Rhys_factor": {"HSE06": 110.0, "DD-r²SCAN": 100.0, "HISS": 110.0, "r²SCAN": 100.0}}], "electron_capture": {"reaction": "Zn_Si(+1) + e⁻ → Zn_Si(0)", "centre": "attractive", "energy_released_eV": {"HSE06": 5.72, "DD-r²SCAN": 6.7, "HISS": 6.3, "r²SCAN": 5.78}, "barrier_on_the_curves_eV": {"DD-r²SCAN": "not found, as the level stops moving", "r²SCAN": "not found, as the level stops moving"}, "Marcus's_barrier_eV": {"HSE06": 0.37, "r²SCAN": 0.11}, "emitted_light_eV": {"HSE06": 1.74, "DD-r²SCAN": 2.44, "HISS": 1.77, "r²SCAN": 1.95}, "its_width_at_0_K_eV": {"HSE06": 0.88, "DD-r²SCAN": 0.99, "HISS": 0.92, "r²SCAN": 1.0}, "doubts_on_the_cross_section": "In HSE06 and HISS the curves cross close to the minimum at which the coupling was taken, where a coupling that is linear in the move vanishes, so the cross-section may be off tenfold or more, mostly by being too small. An attractive centre often captures much faster through its hydrogen-like states.", "direct_multiphonon_cross_section_at_300_K_cm²": {"HSE06": 2e-20, "HISS": 1.8e-20}, "its_range_among_the_hybrids_in_decades": 0.0, "in_HSE06": {"coupling_eV_per_u½Å": 0.016, "coupling_taken_at": "Zn_Si(+1)", "Sommerfeld_factor_at_300_K": 14.0, "coefficient_at_300_K_cm³_per_s": 2.7e-13, "cross_section_cm²": {"150 K": 3.1e-20, "450 K": 2.1e-20}, "its_activation_energy_near_300_K_eV": -0.01}}, "hole_capture": {"reaction": "Zn_Si(0) + h⁺ → Zn_Si(+1)", "centre": "neutral", "energy_released_eV": {"HSE06": 0.04, "DD-r²SCAN": 0.25, "HISS": 0.32, "r²SCAN": -0.79}, "barrier_rests_on_an_extended_curve_in": "HSE06, DD-r²SCAN, HISS and r²SCAN", "Marcus's_barrier_eV": {"HSE06": 0.85, "r²SCAN": 1.53}, "absorbed_light_that_frees_the_carrier_eV": {"HSE06": 4.03, "DD-r²SCAN": 4.52, "HISS": 4.85, "r²SCAN": 3.04}, "direct_multiphonon_cross_section_at_300_K_cm²": {"HSE06": "under 1e-24", "DD-r²SCAN": 4.1e-21, "HISS": 4.1e-24, "r²SCAN": "under 1e-24"}, "in_HSE06": {"coupling_eV_per_u½Å": 0.038, "coupling_taken_at": "Zn_Si(+1)", "Sommerfeld_factor_at_300_K": 1.0}}, "agreement_between_methods": {"the_level_lies": {"in the gap's lower half": "HSE06, DD-r²SCAN and HISS", "outside the gap": "r²SCAN"}, "the_lower_barrier_on_the_curves_is": {"the hole's": "HSE06 and HISS"}, "the_electron's_capture_is": {"inverted": "HSE06, DD-r²SCAN, HISS and r²SCAN"}, "the_hole's_capture_is": {"not inverted": "HSE06, DD-r²SCAN, HISS and r²SCAN"}, "range_of_λ_among_the_hybrids_as_percent_of_its_mean": 22}, "atoms_in_HSE06": {"orbital_that_takes_the_carrier": "By Löwdin's projections at x = 0.43 and one k-point, which can make like atoms differ, it has 43% on N4 (mostly p) and 33% on N5 (mostly p), and 5% on the half of the atoms that is furthest from the defect.", "bonds_and_near_distances_that_change_most_Å_from_+1_to_0": ["N4–N5 1.579 → 2.844", "Si1–N5 1.993 → 1.763", "Si4–N5 1.906 → 1.738", "Si5–N5 1.892 → 1.735", "N4–Zn1 2.070 → 1.948", "Si2–N4 1.861 → 1.746"], "columns": "atom | place at x = 0, in Å from the defect's middle | move to x = 1, in Å | moments at x = 0 and 1, in μB | Bader charges likewise", "nearest_atoms": ["Zn1 | 0.00 0.00 0.00 | -0.01 0.00 -0.02 | 0.04 0.06 | 1.20 1.21", "N1 | -0.88 0.43 1.60 | -0.02 -0.02 0.00 | 0.03 0.04 | -2.19 -2.21", "N2 | -0.96 0.38 -1.59 | 0.06 0.04 -0.05 | 0.03 0.04 | -2.22 -2.21", "N3 | 0.31 -1.96 -0.01 | -0.02 -0.01 -0.01 | 0.60 0.60 | -1.73 -1.73", "N4 | 1.81 0.67 -0.75 | 0.01 0.01 0.73 | 0.00 0.63 | -1.49 -1.69", "Si1 | -0.07 -0.12 -2.86 | 0.08 0.05 -0.08 | 0.00 0.01 | 3.15 3.19", "N5 | 1.70 0.63 -2.32 | -0.07 -0.03 -0.53 | 0.00 0.07 | -1.62 -2.34", "Si2 | 1.87 2.42 -0.12 | 0.01 0.00 0.10 | 0.00 0.04 | 3.16 3.19", "Si3 | 3.12 -0.46 -0.12 | 0.01 0.00 0.10 | 0.00 0.04 | 3.17 3.19", "Si4 | 1.86 2.45 -2.88 | -0.02 -0.12 -0.04 | 0.00 0.01 | 3.16 3.19", "Si5 | 3.12 -0.48 -2.88 | -0.10 0.05 -0.04 | 0.00 0.01 | 3.16 3.19", "N6 | 2.67 3.02 -1.50 | 0.00 -0.15 0.02 | 0.00 0.02 | -2.40 -2.38"]}, "curves_in_HSE06": {"columns": "x | Q in u½Å | the cell's energy in eV above its own minimum, of Zn_Si(+1) | of Zn_Si(0). Brackets mark a point that the curve leaves out, as one charge's electrons are changing their state there or before it, and a dash one that wasn't obtained.", "points": ["-0.32 | -1.29 | 2.676 | (7.236)", "-0.26 | -1.04 | 1.459 | (6.237)", "-0.19 | -0.75 | 0.621 | 5.362", "-0.15 | -0.59 | 0.349 | 4.989", "0.00 | 0.00 | 0.000 | 3.775", "0.14 | 0.57 | 0.155 | 2.556", "0.29 | 1.14 | 0.442 | 1.560", "0.43 | 1.70 | 0.696 | 0.885", "0.57 | 2.27 | (0.675) | 0.457", "0.71 | 2.84 | (0.427) | 0.196", "0.86 | 3.41 | (0.285) | 0.049", "1.00 | 3.98 | (0.238) | 0.000", "1.47 | 5.86 | (0.851) | 0.616", "1.70 | 6.77 | (1.645) | 1.415", "1.94 | 7.70 | (2.839) | 2.622"]}, "host_crystal": {"primitive_cell_Å": ["0.0000 0.0000 -2.9061", "3.8027 -6.5865 0.0000", "-7.6055 0.0000 0.0000"], "supercell_matrix": [[0, 2, 1], [0, 1, -1], [-4, -1, 0]], "nearest_image_Å": 13.2, "means_over_directions_in_r²SCAN": {"optical_permittivity": 4.02, "static_permittivity": 7.75, "mean_longitudinal_optical_phonon_meV": 130}, "masses_of_one_band_and_valley_in_HSE06": {"electron": {"density_of_states": 0.71, "harmonic_mean": 0.47}, "hole": {"density_of_states": 1.0, "harmonic_mean": 0.96}}}, "notes_on_the_results": {"notes_with_values_in_HSE06_unless_they_name_another_method": ["In the search for starts Zn_Si(+1) had another spin within 0.1 eV, so its spin is undecided.", "At the other charge's structure Zn_Si(0) has a lower electronic state than the one whose values are given: by 3.07 eV in HSE06 (net spin 0 μB), 2.85 eV in DD-r²SCAN (net spin 0 μB), 3.25 eV in HISS (net spin 0 μB) and 2.79 eV in r²SCAN (net spin 0 μB).", "In HSE06, DD-r²SCAN, HISS and r²SCAN an atom moves by over 0.6 Å, so one straight vibration describes the change only roughly.", "In DD-r²SCAN and r²SCAN the level stops moving along the line before it reaches the conduction band. An excited state, which an extended curve may follow, or other motions could still take it there, so this doesn't show that electrons are captured slowly.", "In HISS the carrier moves to other atoms on the way to the conduction band, and the curves follow it. Its first orbital might give a lower barrier.", "In HISS the carrier changes its orbital on the defect between the minima. The curves keep to one orbital, so barriers beyond that change are less sure.", "In r²SCAN the level lies outside the gap, so one of the two charges would give up its carrier to a band.", "In r²SCAN the curves leave out one or more points at or between the minima, from where the energy or slope breaks from their trend, so barriers beyond that are less sure."]}, "run_times": ["HSE06 relaxation and search for lower electronic states in our DFT code, 2 runs (168 atoms): 21 to 26 s each on one H200.", "HSE06 relaxation and search for lower electronic states in our DFT code (168 atoms): 26 s on one H100.", "HSE06 in our DFT code: both charges' relaxations, the points of both curves, and the searches for lower electronic states (168 atoms): 197 s on one H200.", "HSE06 relaxation of the perfect supercell, and band edges in the primitive cell, in our DFT code (168 atoms): 27 s on one H200.", "HSE06 electron–phonon couplings with the band edges in our DFT code (168 atoms): 62 s on one H200.", "DD-r²SCAN in our DFT code: both charges' relaxations, the points of both curves, and the searches for lower electronic states (168 atoms): 244 s on one H200.", "DD-r²SCAN relaxation of the perfect supercell, and band edges in the primitive cell, in our DFT code (168 atoms): 17 s on one H200.", "HISS in our DFT code: both charges' relaxations, the points of both curves, and the searches for lower electronic states (168 atoms): 294 s on one H100.", "HISS relaxation of the perfect supercell, and band edges in the primitive cell, in our DFT code (168 atoms): 37 s on one H200.", "r²SCAN in our DFT code: both charges' relaxations, the points of both curves, and the searches for lower electronic states (168 atoms): 633 s on 32 vCPUs (AMD EPYC).", "r²SCAN relaxation of the perfect supercell, and band edges in the primitive cell, in our DFT code (168 atoms): 12 s on 32 vCPUs (AMD EPYC)."]}